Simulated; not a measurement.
{"formula": "K2Hg(CN)4", "space_group": "Fd-3m", "property": "relaxed structure and ground state", "method": {"name": "r²SCAN+rVV10", "program": "dft", "spin_orbit_shift_from": {"band gap": "r²SCAN+rVV10+SOC", "formation energy": "r²SCAN+rVV10+SOC"}, "in_general": "The crystal is relaxed with density functional theory in a plane-wave PAW code, using r²SCAN+rVV10, with spin. That is r²SCAN, a meta-GGA functional, with the nonlocal rVV10 term for dispersion forces. DFT starts from a learned potential's guess (PET-MAD or PET-OMat) where that lies near the starting structure, and from the starting structure too where the guess goes far. A few collinear magnetic orders are tried wherever a moment survives, and the relaxation keeps the starting symmetry unless such an order lowers it. All this is at 0 K, for perfectly ordered crystals, without zero-point energy, spin–orbit coupling or a Hubbard U."}, "values": {"volume_Å3_per_atom": 23.35, "density_g_per_cm3": 2.47, "formation_energy_eV_per_atom": 0.001, "cohesive_energy_eV_per_atom": 4.78, "band_gap_eV": 6.28, "least_direct_gap_eV": 6.35, "formation_energy_with_spin_orbit_eV_per_atom": -0.007, "band_gap_with_spin_orbit_eV": 6.24, "magnetic_order": "none"}, "structure": {"origin_choice": 2, "cell": {"a": 12.714}, "sites": [["K", "16c", 0, 0, 0], ["Hg", "8b", 0.375, 0.375, 0.375], ["C", "32e", 0.276, 0.276, 0.276], ["N", "32e", 0.2232, 0.2232, 0.2232]], "relaxed_in": "r²SCAN+rVV10", "starting_structure": "a calculated one from the Materials Project", "before_relaxation": {"space_group": "Fd-3m", "origin_choice": 2, "cell": {"a": 13.026}, "sites": [["K", "16c", 0, 0, 0], ["Hg", "8b", 0.375, 0.375, 0.375], ["C", "32e", 0.2771, 0.2771, 0.2771], ["N", "32e", 0.2251, 0.2251, 0.2251]]}}, "notes_on_the_results": {"notes": ["Relaxed K₂Hg(CN)₄: space group Fd-3m, 22 atoms in the primitive cell, 23.35 Å³ per atom, 2.47 g/cm³", "Neighbours: K has 6 N at 2.88 Å [KN₆ octahedron, angles 76 to 104°]. Hg has 4 C at 2.18 Å [HgC₄ tetrahedron]. C has 1 N at 1.16 Å and 1 Hg at 2.18 Å (N–C–Hg 180°). N has 1 C at 1.16 Å and 3 K at 2.88 Å.", "Formation energy: 0.001 eV per atom, from bcc K (space group Im-3m), solid Hg (space group R-3m), graphite (space group P6_3/mmc) and N₂ molecules.", "Magnetism: no moments survive from a start with parallel spins.", "Band gap (r²SCAN+rVV10): 6.28 eV, indirect, from X to Γ. The least direct gap is 6.35 eV, at X.", "Band gap in r²SCAN+rVV10, with spin–orbit coupling: 6.24 eV, against 6.28 eV without it. With it the least direct gap is 6.33 eV.", "In r²SCAN+rVV10 the coupling lowers the formation energy by 0.008 eV per atom, to −0.007."]}, "run_times": {"this_calculation": ["The learned potential PET-MAD, first guess at the structure, which DFT may not use (22 atoms): 12 s on 4 vCPUs (Intel Xeon).", "r²SCAN+rVV10 single point, 3 runs (22 atoms): from 5 s (16 k-points) to 11 s (16 k-points, spin-polarised) on 4 vCPUs (AMD EPYC), summing to 26 s.", "r²SCAN+rVV10 relaxation (22 atoms, 16 k-points, 6 steps): 14 s on 4 vCPUs (AMD EPYC).", "r²SCAN+rVV10 single point with band energies, 3 runs (22 atoms, 16 k-points): from 5 s (bands at 22 k-points) to 7 s (bands at 13 k-points) on 16 vCPUs, summing to 19 s.", "r²SCAN+rVV10+SOC single point with band energies (22 atoms, 16 k-points, bands at 9 k-points): 8 s on 16 vCPUs (AMD EPYC).", "Together these used 11 vCPU-minutes."]}}